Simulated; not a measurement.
{"series": "Mo(N(CH3)2)4* + O* → Mo(CH3NCH2)(N(CH3)2)3* + OH* on Mo(321)", "what_changes": "the layer that covers the face", "about": "These values are gathered from the members' own records, and the series may have further members that aren't given here. A pair of members is compared in the methods that have both. The methods disagree on it if two put it in opposite orders, each by more than any stated margin, and it's otherwise too close to tell if one is within that margin. Signs are counted likewise. A percentage is null where the mean size is within the margin. Agreement between methods doesn't show that they're right.", "quantities": [{"quantity": "the top above the reactants, in eV", "methods_and_checks": ["Plane-wave PAW DFT. rev-vdW-DF2 made the structures and vibrations, from starts that learned potentials proposed, and r²SCAN+rVV10, optB88-vdW and RPBE are single points on those structures. optB88-vdW is close kin to rev-vdW-DF2, so their agreement shows little. RPBE has no dispersion, so it binds large fragments too weakly, to the slab and to each other. A star marks what is adsorbed. Energies are electronic, with no zero-point energy unless they say so. PET-MAD ran with D3 dispersion. A covered cell keeps its whole layer, and no barrier to getting through that is counted. Against 15 barriers of small molecules on Ru, Rh, Ir and NiAl, derived from measurements (three are those of functionals that match molecular beams, one of them RPBE), the mean absolute error was 0.41 eV (46% of the mean size) in rev-vdW-DF2, 0.50 (55%) in r²SCAN+rVV10, 0.35 (39%) in optB88-vdW and 0.16 (18%) in RPBE. On average rev-vdW-DF2 put the 7 from the gas 0.56 eV (77%) too low, the 5 splittings on the surface 0.29 eV (31%) too low and the 3 recombinations 0.28 eV (22%) too high. In rev-vdW-DF2, 29 differences between them of over 0.2 eV (0.87 on average) were 58% off, and 86% had the right sign. So rev-vdW-DF2 missed our pass mark (0.2 eV and 25%, with differences under 50% off and 85% right in sign). RPBE met it. Trends between faces are barely tested. No measured case had a halogen, a precursor or a large ligand, or was on Mo or a silicide. That check is of clean faces. Among spectators only two values were checked, water's binding among O on Ru and CO's barrier to burning among O on Rh (with 0.44 of a layer, against the measured 0.5), and the mean absolute error was 0.18 eV (20% of the mean size) in rev-vdW-DF2, 0.33 (37%) in r²SCAN+rVV10, 0.18 (21%) in optB88-vdW and 0.27 (30%) in RPBE. These are too few for a pass."], "members": [{"member": "none", "rev-vdW-DF2": 0.99, "r²SCAN+rVV10": 1.08, "optB88-vdW": 0.95, "RPBE": 0.64}, {"member": "O*, 18 in the cell, or 10.8 a nm²", "note": "Its own record lists doubts. ", "rev-vdW-DF2": 1.24, "r²SCAN+rVV10": 1.28, "optB88-vdW": 1.35, "RPBE": 1.24}], "agreement": {"margin": 0.05, "all methods but RPBE": {"on_each_member's_sign": {"agree": 2, "disagree": 0}, "on_each_pair's_order": {"agree": 1, "disagree": 0}}, "all methods": {"on_each_member's_sign": {"agree": 2, "disagree": 0}, "on_each_pair's_order": {"agree": 1, "disagree": 0}}, "r²SCAN+rVV10 against rev-vdW-DF2": {"on_each_member's_sign": {"agree": 2, "disagree": 0}, "on_each_pair's_order": {"agree": 1, "disagree": 0}, "mean_difference": 0.065, "mean_absolute_difference_as_percent_of_the_mean_size": 5.8, "mean_absolute_difference_in_changes_between_members_as_percent_of_their_mean_size": 20.0}, "optB88-vdW against rev-vdW-DF2": {"on_each_member's_sign": {"agree": 2, "disagree": 0}, "on_each_pair's_order": {"agree": 1, "disagree": 0}, "mean_difference": 0.035, "mean_absolute_difference_as_percent_of_the_mean_size": 6.7, "mean_absolute_difference_in_changes_between_members_as_percent_of_their_mean_size": 60.0}, "RPBE against rev-vdW-DF2": {"on_each_member's_sign": {"agree": 2, "disagree": 0}, "on_each_pair's_order": {"agree": 1, "disagree": 0}, "mean_difference": -0.175, "mean_absolute_difference_as_percent_of_the_mean_size": 15.7, "mean_absolute_difference_in_changes_between_members_as_percent_of_their_mean_size": 140.0}}}]}